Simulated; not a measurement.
{"series": "Hf0.5Zr0.5O2 with n Si on cation sites, in a cell of 32 formula units, stress-free", "what_changes": "the number n", "about": "These values are gathered from the members' own records, and the series may have further members that aren't given here. A pair of members is compared in the methods that have both. The methods disagree on it if two put it in opposite orders, each by more than any stated margin, and it's otherwise too close to tell if one is within that margin. Signs are counted likewise. A percentage is null where the mean size is within the margin. Agreement between methods doesn't show that they're right.", "quantities": [{"quantity": "the monoclinic (P2₁/c) phase's energy over the polar phase's, in meV per formula unit", "methods_and_checks": ["DFT, from structures that the learned potential PET-MAD proposed. Each semilocal functional has its own relaxations, and any other method is a single point on those of r²SCAN+rVV10. The nearest checks against measurements follow, for r²SCAN+rVV10. The tetragonal phase's energy over the monoclinic's at 0 K, against the heats of that change in hot HfO2 and ZrO2: 28% too high on 2 values (mark 30%); the change is 98% off. This missed our marks. Whether the dopants with which one lab found a high remanent polarisation (Y, La, Sr, Ba, Nd, Sm and Er) favour polar over monoclinic HfO2, at 6.25%, more than those with a low one (Al, Ga, In, Mg, Co and Ni): 42 of 42 pairs go the right way. This met our marks. The order within either group wasn't tested. Which way HfO2's phases move with more Y, Sr, Ba, Mg or Ce, against experiment: 5 of 6 go the right way. This met our marks. The wrong one is Mg's."], "members": [{"member": "n = 0 (Hf16Zr16O64)", "r²SCAN+rVV10": -38.9, "r²SCAN": -55.7, "PBEsol": -56.4, "LDA": -44.2, "HSE06": -65.6}, {"member": "n = 1 (Zr16Hf15SiO64)", "r²SCAN+rVV10": -33.7, "r²SCAN": -52.2, "PBEsol": -53.5, "LDA": -40.8, "HSE06": -66.0}, {"member": "n = 2 (Hf15Zr15Si2O64)", "r²SCAN+rVV10": -35.8, "r²SCAN": -49.4, "PBEsol": -50.5, "LDA": -41.1, "HSE06": -60.5}, {"member": "n = 3 (Zr15Hf14Si3O64)", "note": "The polar phase isn't kept in r²SCAN. Its own record lists a doubt. The cell that is listed as the monoclinic phase is strongly distorted, and lies 39% of the way to the tetragonal phase.", "PBEsol": -53.0, "LDA": -37.4, "HSE06": -70.2}, {"member": "n = 4 (Hf14Zr14Si4O64)", "note": "No value, as the polar phase relaxed to a structure nearer to the tetragonal phase."}, {"member": "n = 6 (Hf13Zr13Si6O64)", "note": "No value, as the polar phase relaxed to a structure nearer to the tetragonal phase."}]}, {"quantity": "the tetragonal (P4₂/nmc) phase's energy over the polar phase's, in meV per formula unit", "methods_and_checks": ["DFT, from structures that the learned potential PET-MAD proposed. Each semilocal functional has its own relaxations, and any other method is a single point on those of r²SCAN+rVV10. The nearest checks against measurements follow, for r²SCAN+rVV10. The tetragonal phase's energy over the monoclinic's at 0 K, against the heats of that change in hot HfO2 and ZrO2: 28% too high on 2 values (mark 30%); the change is 98% off. This missed our marks. Whether the dopants with which one lab found a high remanent polarisation (Y, La, Sr, Ba, Nd, Sm and Er) favour polar over monoclinic HfO2, at 6.25%, more than those with a low one (Al, Ga, In, Mg, Co and Ni): 42 of 42 pairs go the right way. This met our marks. The order within either group wasn't tested. Which way HfO2's phases move with more Y, Sr, Ba, Mg or Ce, against experiment: 5 of 6 go the right way. This met our marks. The wrong one is Mg's."], "members": [{"member": "n = 0 (Hf16Zr16O64)", "r²SCAN+rVV10": 53.9, "r²SCAN": 56.4, "PBEsol": 50.5, "LDA": 39.2, "HSE06": 54.2}, {"member": "n = 1 (Zr16Hf15SiO64)", "note": "Its own record lists a doubt. Of the Hf and Zr that could have eight bonds in the tetragonal cell, fewer keep them in r²SCAN (52%) than in r²SCAN+rVV10 (100%). So that cell has distorted there, and part of the difference between the functionals is one of structure.", "r²SCAN+rVV10": 5.5, "PBEsol": 7.7, "LDA": -4.3, "HSE06": 4.8}, {"member": "n = 2 (Hf15Zr15Si2O64)", "note": "Its own record lists a doubt. The cell that is listed as tetragonal is so only on average. It has distorted with the cell's own period, and only 67% of the Hf and Zr that could have eight bonds keep them. An undistorted tetragonal phase would lie higher.", "r²SCAN+rVV10": -24.9, "r²SCAN": -19.6, "PBEsol": -18.3, "LDA": -28.9, "HSE06": -19.6}, {"member": "n = 3 (Zr15Hf14Si3O64)", "note": "The polar phase isn't kept in r²SCAN. Its own record lists a doubt. The cell that is listed as tetragonal is so only on average. It has distorted with the cell's own period, and only 62% of the Hf and Zr that could have eight bonds keep them. An undistorted tetragonal phase would lie higher.", "r²SCAN+rVV10": -73.7, "PBEsol": -59.3, "LDA": -61.9, "HSE06": -72.2}, {"member": "n = 4 (Hf14Zr14Si4O64)", "note": "No value, as the polar phase relaxed to a structure nearer to the tetragonal phase."}, {"member": "n = 6 (Hf13Zr13Si6O64)", "note": "No value, as the polar phase relaxed to a structure nearer to the tetragonal phase."}]}, {"quantity": "the polar phase's gap, in eV", "methods_and_checks": ["DFT, from structures that the learned potential PET-MAD proposed. Each semilocal functional has its own relaxations, and any other method is a single point on those of r²SCAN+rVV10. The gap counts a defect's level. The nearest checks against measurements follow. The HSE06 gap, against a film of Hf0.5Zr0.5O2: 6% too high on 1 value (mark 10%). This met our marks."], "members": [{"member": "n = 0 (Hf16Zr16O64)", "r²SCAN+rVV10": 4.58, "r²SCAN": 4.58, "PBEsol": 4.03, "LDA": 4.05, "HSE06": 5.72}, {"member": "n = 1 (Zr16Hf15SiO64)", "r²SCAN+rVV10": 4.45, "r²SCAN": 4.44, "PBEsol": 3.89, "LDA": 3.91, "HSE06": 5.59}, {"member": "n = 2 (Hf15Zr15Si2O64)", "r²SCAN+rVV10": 4.49, "r²SCAN": 4.52, "PBEsol": 3.96, "LDA": 3.95, "HSE06": 5.63}, {"member": "n = 3 (Zr15Hf14Si3O64)", "note": "The polar phase isn't kept in r²SCAN.", "r²SCAN+rVV10": 4.37, "PBEsol": 3.85, "LDA": 3.81, "HSE06": 5.51}, {"member": "n = 4 (Hf14Zr14Si4O64)", "note": "No value, as the polar phase relaxed to a structure nearer to the tetragonal phase."}, {"member": "n = 6 (Hf13Zr13Si6O64)", "note": "No value, as the polar phase relaxed to a structure nearer to the tetragonal phase."}], "agreement": {"margin": 0.03, "all methods": {"on_each_member's_sign": {"agree": 4, "disagree": 0}, "on_each_pair's_order": {"agree": 6, "disagree": 0}}, "PBEsol against r²SCAN+rVV10": {"on_each_member's_sign": {"agree": 4, "disagree": 0}, "on_each_pair's_order": {"agree": 6, "disagree": 0}, "mean_difference": -0.54, "mean_absolute_difference_as_percent_of_the_mean_size": 12.1, "mean_absolute_difference_in_changes_between_members_as_percent_of_their_mean_size": 20.9}, "LDA against r²SCAN+rVV10": {"on_each_member's_sign": {"agree": 4, "disagree": 0}, "on_each_pair's_order": {"agree": 6, "disagree": 0}, "mean_difference": -0.543, "mean_absolute_difference_as_percent_of_the_mean_size": 12.1, "mean_absolute_difference_in_changes_between_members_as_percent_of_their_mean_size": 13.4}, "HSE06 against r²SCAN+rVV10": {"on_each_member's_sign": {"agree": 4, "disagree": 0}, "on_each_pair's_order": {"agree": 6, "disagree": 0}, "mean_difference": 1.14, "mean_absolute_difference_as_percent_of_the_mean_size": 25.5, "mean_absolute_difference_in_changes_between_members_as_percent_of_their_mean_size": 0.0}, "r²SCAN against r²SCAN+rVV10": {"on_each_member's_sign": {"agree": 3, "disagree": 0}, "on_each_pair's_order": {"agree": 3, "disagree": 0}, "mean_difference": 0.00667, "mean_absolute_difference_as_percent_of_the_mean_size": 0.3, "mean_absolute_difference_in_changes_between_members_as_percent_of_their_mean_size": 30.8}}}, {"quantity": "the barrier to uniform reversal by the tetragonal structure, in meV per formula unit", "methods_and_checks": ["DFT, from structures that the learned potential PET-MAD proposed. Each semilocal functional has its own relaxations, and any other method is a single point on those of r²SCAN+rVV10. A barrier is its top over the starting state, so it leaves out the larger climb from any lower structure on the way. Barriers have no measured values. The nearest checks against measurements follow, for r²SCAN+rVV10. The steepest slope of a uniform reversal's energy against its polarisation, on the route where it's least, against the coercive fields along c of (111) HfO2 films with Ce, Y or Zr: 7.7 times as large on 5 values (mark 50%). This missed our marks. Films switch by nuclei and moving walls."], "members": [{"member": "n = 0 (Hf16Zr16O64)", "r²SCAN+rVV10": 62.2, "r²SCAN": 61.1, "PBEsol": 59.2, "LDA": 56.9, "HSE06": 59.4}, {"member": "n = 1 (Zr16Hf15SiO64)", "r²SCAN+rVV10": 28.4, "r²SCAN": 24.7, "PBEsol": 28.9, "LDA": 31.3, "HSE06": 20.9}, {"member": "n = 2 (Hf15Zr15Si2O64)", "note": "Its own record lists a doubt. In r²SCAN+rVV10 the band by the tetragonal structure passes through a structure 25 meV per formula unit below both polar states. The barrier that is given counts from the start, and the climb out of that structure is larger.", "r²SCAN+rVV10": 13.7, "r²SCAN": 16.2, "PBEsol": 19.9, "LDA": 19.1, "HSE06": 13.4}, {"member": "n = 3 (Zr15Hf14Si3O64)", "note": "No value, as the reversed state relaxed to a structure nearer to the tetragonal phase."}, {"member": "n = 4 (Hf14Zr14Si4O64)", "note": "No value, as the polar phase relaxed to a structure nearer to the tetragonal phase."}, {"member": "n = 6 (Hf13Zr13Si6O64)", "note": "No value, as the polar phase relaxed to a structure nearer to the tetragonal phase."}], "agreement": {"margin": 2.0, "all methods": {"on_each_member's_sign": {"agree": 3, "disagree": 0}, "on_each_pair's_order": {"agree": 3, "disagree": 0}}, "r²SCAN against r²SCAN+rVV10": {"on_each_member's_sign": {"agree": 3, "disagree": 0}, "on_each_pair's_order": {"agree": 3, "disagree": 0}, "mean_difference": -0.767, "mean_absolute_difference_as_percent_of_the_mean_size": 7.0, "mean_absolute_difference_in_changes_between_members_as_percent_of_their_mean_size": 12.8}, "PBEsol against r²SCAN+rVV10": {"on_each_member's_sign": {"agree": 3, "disagree": 0}, "on_each_pair's_order": {"agree": 3, "disagree": 0}, "mean_difference": 1.23, "mean_absolute_difference_as_percent_of_the_mean_size": 9.3, "mean_absolute_difference_in_changes_between_members_as_percent_of_their_mean_size": 19.0}, "LDA against r²SCAN+rVV10": {"on_each_member's_sign": {"agree": 3, "disagree": 0}, "on_each_pair's_order": {"agree": 3, "disagree": 0}, "mean_difference": 1.0, "mean_absolute_difference_as_percent_of_the_mean_size": 13.0, "mean_absolute_difference_in_changes_between_members_as_percent_of_their_mean_size": 22.1}, "HSE06 against r²SCAN+rVV10": {"on_each_member's_sign": {"agree": 3, "disagree": 0}, "on_each_pair's_order": {"agree": 3, "disagree": 0}, "mean_difference": -3.53, "mean_absolute_difference_as_percent_of_the_mean_size": 10.2, "mean_absolute_difference_in_changes_between_members_as_percent_of_their_mean_size": 14.8}}}, {"quantity": "the barrier to uniform reversal across the cation planes, in meV per formula unit", "methods_and_checks": ["DFT, from structures that the learned potential PET-MAD proposed. Each semilocal functional has its own relaxations, and any other method is a single point on those of r²SCAN+rVV10. A barrier is its top over the starting state, so it leaves out the larger climb from any lower structure on the way. Barriers have no measured values. The nearest checks against measurements follow, for r²SCAN+rVV10. The steepest slope of a uniform reversal's energy against its polarisation, on the route where it's least, against the coercive fields along c of (111) HfO2 films with Ce, Y or Zr: 7.7 times as large on 5 values (mark 50%). This missed our marks. Films switch by nuclei and moving walls."], "members": [{"member": "n = 0 (Hf16Zr16O64)", "r²SCAN+rVV10": 148.2, "r²SCAN": 161.8, "PBEsol": 152.4, "LDA": 148.3, "HSE06": 181.5}, {"member": "n = 1 (Zr16Hf15SiO64)", "r²SCAN+rVV10": 158.1, "r²SCAN": 171.3, "PBEsol": 158.1, "LDA": 153.6, "HSE06": 189.5}, {"member": "n = 2 (Hf15Zr15Si2O64)", "r²SCAN+rVV10": 182.5, "r²SCAN": 195.0, "PBEsol": 181.7, "LDA": 178.7, "HSE06": 210.9}, {"member": "n = 3 (Zr15Hf14Si3O64)", "note": "No value, as the reversed state relaxed to a structure nearer to the tetragonal phase."}, {"member": "n = 4 (Hf14Zr14Si4O64)", "note": "No value, as the polar phase relaxed to a structure nearer to the tetragonal phase."}, {"member": "n = 6 (Hf13Zr13Si6O64)", "note": "No value, as the polar phase relaxed to a structure nearer to the tetragonal phase."}], "agreement": {"margin": 2.0, "all methods": {"on_each_member's_sign": {"agree": 3, "disagree": 0}, "on_each_pair's_order": {"agree": 3, "disagree": 0}}, "r²SCAN against r²SCAN+rVV10": {"on_each_member's_sign": {"agree": 3, "disagree": 0}, "on_each_pair's_order": {"agree": 3, "disagree": 0}, "mean_difference": 13.1, "mean_absolute_difference_as_percent_of_the_mean_size": 8.0, "mean_absolute_difference_in_changes_between_members_as_percent_of_their_mean_size": 3.2}, "PBEsol against r²SCAN+rVV10": {"on_each_member's_sign": {"agree": 3, "disagree": 0}, "on_each_pair's_order": {"agree": 3, "disagree": 0}, "mean_difference": 1.13, "mean_absolute_difference_as_percent_of_the_mean_size": 1.0, "mean_absolute_difference_in_changes_between_members_as_percent_of_their_mean_size": 14.6}, "LDA against r²SCAN+rVV10": {"on_each_member's_sign": {"agree": 3, "disagree": 0}, "on_each_pair's_order": {"agree": 3, "disagree": 0}, "mean_difference": -2.73, "mean_absolute_difference_as_percent_of_the_mean_size": 1.7, "mean_absolute_difference_in_changes_between_members_as_percent_of_their_mean_size": 13.4}, "HSE06 against r²SCAN+rVV10": {"on_each_member's_sign": {"agree": 3, "disagree": 0}, "on_each_pair's_order": {"agree": 3, "disagree": 0}, "mean_difference": 31.0, "mean_absolute_difference_as_percent_of_the_mean_size": 19.0, "mean_absolute_difference_in_changes_between_members_as_percent_of_their_mean_size": 14.3}}}, {"quantity": "the barrier on the lowest free path found, in meV per formula unit", "methods_and_checks": ["DFT, from structures that the learned potential PET-MAD proposed. Each semilocal functional has its own relaxations, and any other method is a single point on those of r²SCAN+rVV10. A barrier is its top over the starting state, so it leaves out the larger climb from any lower structure on the way. On a free path the rows of atoms needn't reverse in step, so its barrier depends on the cell's size. The main method is r²SCAN+rVV10. The other methods have only the saddle that is highest in the main one. Barriers have no measured values. The nearest checks against measurements follow, for r²SCAN+rVV10. The steepest slope of a uniform reversal's energy against its polarisation, on the route where it's least, against the coercive fields along c of (111) HfO2 films with Ce, Y or Zr: 7.7 times as large on 5 values (mark 50%). This missed our marks. Films switch by nuclei and moving walls."], "members": [{"member": "n = 0 (Hf16Zr16O64)", "r²SCAN+rVV10": 56.8, "r²SCAN": 61.4, "PBEsol": 56.3, "LDA": 55.9}, {"member": "n = 1 (Zr16Hf15SiO64)", "note": "Its own record lists a doubt. On the free path HSE06 has only a point at the r²SCAN+rVV10 top, and is much lower there. Its own top may lie elsewhere on that path and be higher.", "r²SCAN+rVV10": 16.9, "r²SCAN": 14.0, "PBEsol": 19.2, "LDA": 19.1, "HSE06": 11.8}, {"member": "n = 2 (Hf15Zr15Si2O64)", "note": "No value, for a reason that its own record gives."}, {"member": "n = 3 (Zr15Hf14Si3O64)", "note": "No value, for a reason that its own record gives."}, {"member": "n = 4 (Hf14Zr14Si4O64)", "note": "No value, as the polar phase relaxed to a structure nearer to the tetragonal phase."}, {"member": "n = 6 (Hf13Zr13Si6O64)", "note": "No value, as the polar phase relaxed to a structure nearer to the tetragonal phase."}]}, {"quantity": "the polarisation that reverses by the tetragonal structure, in μC/cm²", "methods_and_checks": ["DFT, from structures that the learned potential PET-MAD proposed. Each semilocal functional has its own relaxations, and any other method is a single point on those of r²SCAN+rVV10. The nearest checks against measurements follow, for r²SCAN+rVV10. The polarisation by the tetragonal route, against spontaneous ones inferred from Y-doped HfO2 films: 12% off on 3 values (mark 20%). This met our marks. That polarisation, against √3 times the remanent one of (111) HfO2 films with Ce, Y or Zr: 2.1 times as large on 5 values (mark 20%); the changes are 46% off; 2 of 2 go the right way. This missed our marks. A remanent value counts only the part of a film that is polar and switches."], "members": [{"member": "n = 0 (Hf16Zr16O64)", "r²SCAN+rVV10": 53.8, "r²SCAN": 52.0, "PBEsol": 54.5, "LDA": 56.7}, {"member": "n = 1 (Zr16Hf15SiO64)", "r²SCAN+rVV10": 50.1, "r²SCAN": 47.9, "PBEsol": 50.7, "LDA": 53.0}, {"member": "n = 2 (Hf15Zr15Si2O64)", "r²SCAN+rVV10": 41.7, "r²SCAN": 39.0, "PBEsol": 43.1, "LDA": 46.1}, {"member": "n = 3 (Zr15Hf14Si3O64)", "note": "No value, as the reversed state relaxed to a structure nearer to the tetragonal phase."}, {"member": "n = 4 (Hf14Zr14Si4O64)", "note": "No value, as the polar phase relaxed to a structure nearer to the tetragonal phase."}, {"member": "n = 6 (Hf13Zr13Si6O64)", "note": "No value, as the polar phase relaxed to a structure nearer to the tetragonal phase."}], "agreement": {"margin": 0.3, "all methods": {"on_each_member's_sign": {"agree": 3, "disagree": 0}, "on_each_pair's_order": {"agree": 3, "disagree": 0}}, "r²SCAN against r²SCAN+rVV10": {"on_each_member's_sign": {"agree": 3, "disagree": 0}, "on_each_pair's_order": {"agree": 3, "disagree": 0}, "mean_difference": -2.23, "mean_absolute_difference_as_percent_of_the_mean_size": 4.6, "mean_absolute_difference_in_changes_between_members_as_percent_of_their_mean_size": 7.4}, "PBEsol against r²SCAN+rVV10": {"on_each_member's_sign": {"agree": 3, "disagree": 0}, "on_each_pair's_order": {"agree": 3, "disagree": 0}, "mean_difference": 0.9, "mean_absolute_difference_as_percent_of_the_mean_size": 1.9, "mean_absolute_difference_in_changes_between_members_as_percent_of_their_mean_size": 6.6}, "LDA against r²SCAN+rVV10": {"on_each_member's_sign": {"agree": 3, "disagree": 0}, "on_each_pair's_order": {"agree": 3, "disagree": 0}, "mean_difference": 3.4, "mean_absolute_difference_as_percent_of_the_mean_size": 7.0, "mean_absolute_difference_in_changes_between_members_as_percent_of_their_mean_size": 12.4}}}, {"quantity": "the polarisation that reverses across the cation planes, in μC/cm²", "methods_and_checks": ["DFT, from structures that the learned potential PET-MAD proposed. Each semilocal functional has its own relaxations, and any other method is a single point on those of r²SCAN+rVV10. The nearest checks against measurements follow, for r²SCAN+rVV10. The polarisation by the tetragonal route, against spontaneous ones inferred from Y-doped HfO2 films: 12% off on 3 values (mark 20%). This met our marks. That polarisation, against √3 times the remanent one of (111) HfO2 films with Ce, Y or Zr: 2.1 times as large on 5 values (mark 20%); the changes are 46% off; 2 of 2 go the right way. This missed our marks. A remanent value counts only the part of a film that is polar and switches."], "members": [{"member": "n = 0 (Hf16Zr16O64)", "r²SCAN+rVV10": 67.3, "r²SCAN": 68.5, "PBEsol": 67.0, "LDA": 66.7}, {"member": "n = 1 (Zr16Hf15SiO64)", "r²SCAN+rVV10": 71.7, "r²SCAN": 73.2, "PBEsol": 71.3, "LDA": 71.0}, {"member": "n = 2 (Hf15Zr15Si2O64)", "r²SCAN+rVV10": 81.1, "r²SCAN": 83.1, "PBEsol": 80.0, "LDA": 79.2}, {"member": "n = 3 (Zr15Hf14Si3O64)", "note": "No value, as the reversed state relaxed to a structure nearer to the tetragonal phase."}, {"member": "n = 4 (Hf14Zr14Si4O64)", "note": "No value, as the polar phase relaxed to a structure nearer to the tetragonal phase."}, {"member": "n = 6 (Hf13Zr13Si6O64)", "note": "No value, as the polar phase relaxed to a structure nearer to the tetragonal phase."}], "agreement": {"margin": 0.3, "all methods": {"on_each_member's_sign": {"agree": 3, "disagree": 0}, "on_each_pair's_order": {"agree": 3, "disagree": 0}}, "r²SCAN against r²SCAN+rVV10": {"on_each_member's_sign": {"agree": 3, "disagree": 0}, "on_each_pair's_order": {"agree": 3, "disagree": 0}, "mean_difference": 1.57, "mean_absolute_difference_as_percent_of_the_mean_size": 2.1, "mean_absolute_difference_in_changes_between_members_as_percent_of_their_mean_size": 5.8}, "PBEsol against r²SCAN+rVV10": {"on_each_member's_sign": {"agree": 3, "disagree": 0}, "on_each_pair's_order": {"agree": 3, "disagree": 0}, "mean_difference": -0.6, "mean_absolute_difference_as_percent_of_the_mean_size": 0.8, "mean_absolute_difference_in_changes_between_members_as_percent_of_their_mean_size": 5.8}, "LDA against r²SCAN+rVV10": {"on_each_member's_sign": {"agree": 3, "disagree": 0}, "on_each_pair's_order": {"agree": 3, "disagree": 0}, "mean_difference": -1.07, "mean_absolute_difference_as_percent_of_the_mean_size": 1.5, "mean_absolute_difference_in_changes_between_members_as_percent_of_their_mean_size": 9.4}}}]}